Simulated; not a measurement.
{"formula": "Cs2NaCrI6", "space_group": "P-3m1", "property": "relaxed structure and formation energy", "method": {"name": "r²SCAN+U+rVV10 (U = 1 eV on Cr)", "program": "our DFT code", "known_error": "On oxides and halides with a U in our tests, it missed measured formation enthalpies by 0.03 eV per atom and volumes by 2% on average. Its competing phases and elements may have used any of our builds. Put on one zero, their energies agreed within 0.13 meV per atom in nine of ten, but about one magnetic run in fifty ended in another state."}, "notes": ["A learned potential took the relaxation's first steps, and DFT finished it. No distortion of lower symmetry was looked for, except any that an order of spins or orbitals brings, so the crystal may be unstable against one.", "The values with spin–orbit coupling rest on a further run, with no atom moved and the spins started along c. All the others leave it out. In our tests on six compounds, our DFT code and VASP differed by 0.01 eV per atom on average in the coupling's effect on the formation energy.", "The hull is built from a list of measured and predicted phases of these elements, in the same method. Most of those were relaxed by a learned potential and then loosely by DFT, which in a few left the potential's cell as it was.", "The energies of the metals with a U, and of O₂, F₂ and Cl₂, each have a shift that is fitted to measured formation enthalpies.", "The formation energy is relative to bcc Cs, bcc Na, Cr's fitted energy and solid I₂.", "Our list of phases has no other structure of this formula, so none was compared.", "Its gap is called direct or indirect in the zone of the magnetic cell, which is twice as large as the crystal's primitive cell and folds its bands.", "In our tests on five chlorides and bromides, the gap in r²SCAN with a U was up to 1.5 eV too narrow.", "r²SCAN+U+rVV10 can choose the wrong magnetic order, or give one to a crystal that really has none."], "values": {"formation_energy_eV_per_atom": -1.244, "energy_above_hull_meV_per_atom": 16, "band_gap_eV": 1.25, "gap_is_direct": false, "least_direct_gap_eV": 1.36, "density_g_per_cm3": 4.5, "volume_Å3_per_atom": 40.63, "magnetic_order": "antiferromagnetic", "kind_of_order_is_decided_in_this_method": true, "net_moment_μB_per_formula_unit": 0.0, "formation_energy_with_spin_orbit_eV_per_atom": -1.231, "band_gap_with_spin_orbit_eV": 1.17, "dimensions_of_bonding": 3, "is_polar": false, "nearest_neighbours_Å": {"Cr–I": 2.78, "Na–I": 3.06, "Cs–I": 4.02}, "neighbours": {"Cs": "12 I (3 at 4.02, 6 at 4.04 and 3 at 4.60 Å) [CsI₁₂ anticuboctahedron]", "Na": "6 I at 3.06 Å [NaI₆ octahedron, angles 81 to 99°]", "Cr": "6 I at 2.78 Å [CrI₆ octahedron]", "I": "1 Cr at 2.78 Å, 1 Na at 3.06 Å and 4 Cs (1 at 4.02, 2 at 4.04 and 1 at 4.60 Å)"}, "shortest_distances_of_other_pairs_Å": {"Na–Cr": 3.6}, "lowest_mixture_of_other_formulas": [{"formula": "Cs3Cr2I9", "space_group": "P6_3/mmc", "share_of_atoms": 0.7, "formation_energy_eV_per_atom": -1.122, "structure_is_from": "the Materials Project"}, {"formula": "NaI", "space_group": "Fm-3m", "share_of_atoms": 0.2, "formation_energy_eV_per_atom": -1.472, "structure_is_from": "the Materials Project"}, {"formula": "CsI", "space_group": "Pm-3m", "share_of_atoms": 0.1, "formation_energy_eV_per_atom": -1.802, "structure_is_from": "the Materials Project"}], "energy_above_that_mixture_meV_per_atom": 16}, "structure": {"cell": {"a": 8.075, "c": 7.194}, "sites": [["Cs", "2d", "1/3", "2/3", 0.2658], ["Na", "1a", 0, 0, 0], ["Cr", "1b", 0, 0, 0.5], ["I", "6i", 0.1642, 0.8358, 0.7183]], "relaxed_in": "r²SCAN+U+rVV10 (U = 1 eV on Cr)", "before_relaxation": {"source": "a calculated one, made by putting other elements into a structure from the Materials Project or the Crystallography Open Database and relaxing it with the learned potential PET-OMat", "space_group": "P-3m1", "cell": {"a": 8.353, "c": 7.654}, "sites": [["Cs", "2d", "1/3", "2/3", 0.3094], ["Na", "1a", 0, 0, 0], ["Cr", "1b", 0, 0, 0.5], ["I", "6i", 0.1568, 0.8432, 0.7098]]}}, "notes_on_the_results": {"notes": ["Through its 6 I, Na shares faces with 2 Cr. Through its 6 I, Cr shares faces with 2 Na. That count leaves out Cs.", "Occupations of the d shells' natural orbitals, out of 1 for each spin, with U = 1 eV on Cr: Cr, majority 0.99 × 3, 0.52 × 2 and minority 0.23 × 2, 0.06 × 3."]}, "run_times": {"relaxation_and_ground_state": ["Our DFT code, r²SCAN+U+rVV10 single point, 5 runs (spin-polarised): from 13 s (10 atoms, 18 k-points, light settings) to 21 s (20 atoms, 9 k-points, light settings) on 4 vCPUs (Intel Xeon), summing to 85 s.", "Our DFT code, r²SCAN+U+rVV10 single point, 2 runs (20 atoms, spin-polarised, light settings): 11 s (24 k-points) and 17 s (18 k-points) on 16 vCPUs (Intel Xeon).", "Our DFT code, r²SCAN+U+rVV10 relaxation, 4 runs (spin-polarised): from 13 s (10 atoms, 150 k-points, 2 steps) to 44 s (20 atoms, 72 k-points, 2 steps) on 16 vCPUs (Intel Xeon), summing to 97 s.", "Our DFT code, r²SCAN+U+rVV10 single point with band energies, 3 runs (20 atoms, spin-polarised): from 25 s (12 k-points, bands at 11 k-points) to 57 s (72 k-points, bands at 42 k-points) on 16 vCPUs (Intel Xeon), summing to 2.2 min.", "Our DFT code, r²SCAN+U+rVV10+SOC single point with band energies (20 atoms, 12 k-points, bands at 11 k-points): 79 s on 16 vCPUs (Intel Xeon).", "Together these used 95 vCPU-minutes."]}}